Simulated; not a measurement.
{"formula": "CuAl3P2Se2", "space_group": "P-4m2", "property": "point defect", "of": {"defect": "Cu vacancy"}, "method": {"name": "HSE06 supercell at one k-point, with the atoms held where r²SCAN left them after a search in PBEsol, and corrected for its size", "program": "VASP 6.6.1, with our DFT code for the band gap and the permittivities, and pydefect 0.10.1 for the correction"}, "notes": ["Charges from +1 to −1 were calculated, in a supercell of 64 atoms whose images lie 11.0 Å apart. There, at one mean-value k-point, away from Γ, VASP relaxed six defect structures with PBEsol, and then, with r²SCAN, the best at each charge that the defect held. A relaxation stops, often at its first step in the second functional, once it is predicted to gain under 4 meV more in the first or 8 meV in the second, and that gain is counted. One that runs out of steps may have up to 50 meV left. The size correction (after Kumagai and Oba) uses a static permittivity of 9.1 to 9.2 by axis.", "A shallow level's depth isn't the hybrid's own, since the model takes its mass and permittivity from the study in r²SCAN.", "The remaining notes are on the crystal's structure and ground state.", "r²SCAN puts Cu's and Ag's filled d levels too high, so such a compound's gap is typically 0.6 to 1.1 eV too narrow, and can close."], "caution": "Some of these results are doubtful; see the notes after them.", "structure": {"cell": {"a": 3.891, "c": 11.126}, "sites": [["Cu", "1a", 0, 0, 0], ["Al", "1d", 0, 0, 0.5], ["Al", "2f", 0.5, 0.5, 0.2558], ["P", "2g", 0, 0.5, 0.3773], ["Se", "2g", 0, 0.5, 0.8731]], "relaxed_in": "r²SCAN", "starting_structure": "a calculated one, made by putting other elements into a structure from the Materials Project or the Crystallography Open Database and relaxing it with the learned potential PET-OMat"}, "values": {"host_band_gap_eV": 1.91, "stable_charges": [0, -1], "transition_levels": [{"charges": "0/-1", "above_valence_band_eV": 0.18, "below_conduction_band_eV": 1.73, "kind": "shallow acceptor"}]}, "ground_state": {"method": "r²SCAN", "program": "our DFT code", "energy_above_hull_meV_per_atom": 6, "magnetic_order": "none"}, "notes_on_the_results": {"notes": ["VASP then ran HSE06 on two of the defect's structures and on the perfect cell, with the atoms held. Those are the states that were stable in r²SCAN or might become so, and the hybrid hasn't tested any other charge. The valence-band top is the perfect cell's highest level, moved by r²SCAN's step from its k-point to the true top, and the gap of 1.9 eV is HSE06's by our DFT code.", "As the Fermi level rises through the gap, the defect's charge goes from 0 to −1. (0/−1) is shallow: no deeper state of its hole was found, and a hydrogen-like model with a calculated band mass of 1.1 free-electron masses binds it by roughly 0.18 eV. No positive state was found to be stable in the gap.", "Counting from the valence-band top, the study from r²SCAN's energies, in the same gap, has (0/−1) shallow, about 0.18 eV from the valence-band top by a hydrogen-like model.", "At a charge of −1, its 4 nearest Se (at first 2.40 Å away) move about 0.1 Å inwards.", "In HSE06 some of the charge is in a band at a charge of 0, so that state is left out.", "These further numbers aren't settled. A state at a charge of 0 isn't counted, since some of the charge is in a band. If it is counted, then by HSE06's own states, at 0 and −1, (0/−1) lies 0.21 eV above the valence-band top. The energy of so spread a hole depends on the cell. At its one k-point, the perfect crystal's highest filled level lies 0.06 eV below the valence-band top, and the hole gains up to 0.10 eV by exchange with itself."], "on_the_method": {"known_error": "This sort of defect wasn't checked systematically, but donors' levels deeper than 0.1 eV were 0.3 eV from measured ones on average, and anion vacancies' 0.5 eV."}}, "run_times": {"this_property": ["Our DFT code, r²SCAN single point (8 atoms, 50 k-points): 7 s on 4 vCPUs (AMD EPYC).", "Our DFT code, HSE06 single point with band energies (8 atoms, 147 k-points, bands at 3 k-points): 71 s on 16 vCPUs (AMD EPYC).", "Our DFT code, r²SCAN single point with band energies (8 atoms, 128 k-points, bands at 4 k-points): 8 s on 4 vCPUs (AMD EPYC).", "Our DFT code, r²SCAN DFPT Γ-point phonons, permittivity and Born charges with their ground state (8 atoms, 128 k-points, further k-points of its own for the field's response): 35 s on 16 vCPUs (AMD EPYC).", "pydefect, finite-size charge corrections, 6 runs: 2 s each on 4 vCPUs, summing to 12 s.", "Its runs, timed or not, include those on the perfect crystal, and the semilocal search for the defect's structures."]}}